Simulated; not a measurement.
{"step": "Ti(CH3)* → Ti(CH2)* + H*", "face": "C54-TiSi₂(131)", "about": "Part of a network of reactions for the thermal atomic layer deposition of TiSi2 on itself. The slab was cut from the crystal at rev-vdW-DF2's lattice (a = 4.805, b = 8.267, c = 8.541 Å), and is 7.5 Å thick, with its lowest 50% of atoms held and Si and Ti outermost. In rev-vdW-DF2 its surface energy is 10% above that of the lowest face that was tried, (111), at chemical potentials midway between those of the film's equilibria with its two neighbouring solids. In rev-vdW-DF2's tests of this slab with Cl, CO and an adatom, a finer k-mesh than the energies' moved an energy of adsorption by up to 0.01 eV (0.8%), a wider cell (where the site was the same) by 0.008 eV (0.5%), and more held layers by 0.01 eV (0.7%), where the percentages are of those energies' mean size. By rev-vdW-DF2's static energies this ending would take up more Si even at the film's Si-poor limit, so a lone fragment here binds to a face that would probably be partly covered. The film is taken to be this form of the crystal, though it may grow in another, or be amorphous.", "method": "Plane-wave PAW DFT in our DFT code. rev-vdW-DF2 made the structures and vibrations, from starts that learned potentials proposed, and r²SCAN+rVV10, optB88-vdW and RPBE are single points on those structures. optB88-vdW is close kin to rev-vdW-DF2, so their agreement shows little, and RPBE has no dispersion, so it binds large fragments too weakly. A star marks what is adsorbed. Each fragment is alone in its cell on a clean face, where a film that grows is crowded and rough. Energies are electronic, with no zero-point energy unless they say so. The slab is Ti24Si48, with its lowest 36 atoms held, in a cell of 1.11 nm² by 22.5 Å, with a dipole correction. Its k-mesh is 2×2 shifted for structures and 3×3 shifted for energies, which are extrapolated from a Gaussian smearing of 0.2 eV. Each energy had a search for lower electronic states. rev-vdW-DF2's also tested for a magnet, and the other methods have spin only where it found one. Wavenumbers are with the slab held still, so by the reduced mass the stretch of a bond to one of its atoms is too low, by up to about half where that atom is much the lighter. Reactants and products are each at their lowest found, and apart, from runs that aren't among those timed here. Atoms count as bonded within 1.22 times the sum of their covalent radii plus 0.1 Å, and hollows of different stacking aren't told apart.", "search": "The learned potential PET-MAD began 18 scans and 40 guesses with the bonds half made, and refined the lowest, which it also tried at 24 other places. Another learned potential climbed from 32 copies of the lowest tops. DFT tried 3 of the lowest paths, and a lower one may exist. Moves between sites and conformers are taken to be faster than the step. One calculator jumped between all these structures, which is the likely cause of any warning on its trajectory's energy.", "known_errors": ["Against 15 barriers of small molecules on Ru, Rh, Ir and NiAl, derived from measurements (three are those of functionals that match molecular beams, one of them RPBE), the mean absolute error was 0.41 eV (46% of the mean size) in rev-vdW-DF2, 0.50 (55%) in r²SCAN+rVV10, 0.35 (39%) in optB88-vdW and 0.16 (18%) in RPBE. On average rev-vdW-DF2 put the 7 from the gas 0.56 eV (77%) too low, the 5 splittings on the surface 0.29 eV (31%) too low and the 3 recombinations 0.28 eV (22%) too high. In rev-vdW-DF2, 29 differences between them of over 0.2 eV (0.87 on average) were 58% off, and 86% had the right sign. So rev-vdW-DF2 missed our pass mark (0.2 eV and 25%, with differences under 50% off and 85% right in sign). RPBE met it. Trends between faces are barely tested. No measured case had a halogen, a precursor or a large ligand, or was on Mo or a silicide.", "In all 26 whole reactions that were checked against tabulated enthalpies (of metal halides, carbonyls and RuO₄), all four methods put the way from the gaseous precursor to the film too far uphill, by a mean 1.6 to 1.9 eV a molecule (47% to 57% of the mean size). Their spread doesn't show this error, and how it's shared among the steps is unknown.", "A random 162 steps were searched again on PET-MAD alone, about three times as hard and from another seed. In rev-vdW-DF2 its top was over 0.1 eV lower (about 14% of a typical barrier) in 24, and that much higher in 11. Only 10 of the lower ones were converged saddles that lead to the products, and those were at most 0.5 eV lower.", "As a test of the program alone, VASP made r²SCAN+rVV10 single points on the same structures for 1099 steps of smaller fragments without spin. Its barriers differed from our DFT code's by a mean 0.004 eV (0.6% of their mean size), and by at most 0.03."], "outcome": "The top is a saddle that was converged on DFT's forces, with a negative curvature along its mode. DFT relaxations from its two sides gave the structures before and after it. Those could stop at 0.05 eV/Å, so either may be a shelf and no true minimum.", "top_above_the_reactants_eV": {"rev-vdW-DF2": 1.0, "r²SCAN+rVV10": 1.13, "optB88-vdW": 1.06, "RPBE": 1.11, "range": "0.13 eV, 12% of their mean size (0.13 eV without RPBE)"}, "reaction_energy_eV": {"rev-vdW-DF2": 0.5, "r²SCAN+rVV10": 0.57, "optB88-vdW": 0.57, "RPBE": 0.74, "range": "0.24 eV, 40% of their mean size (0.07 eV without RPBE)", "signs": "agree"}, "rates": {"about": "By transition-state theory, at kT/h over the highest in free energy of the top and the two sides, with no tunnelling, diffusion or count of equivalent paths. Where two fragments meet, a constant is per site, and is to be multiplied by both coverages. The adsorbate's atoms vibrate harmonically on a rigid slab, with imaginary modes and those under 50 cm⁻¹ raised to that, which understates the entropy of what is loosely bound.", "°C": [200, 300, 400], "forward": {"rev-vdW-DF2_zero_point_change_to_the_top_eV": -0.14, "rev-vdW-DF2_prefactor_over_the_top_at_300_°C_per_s": "2.0e+12", "log10_rate_constant_per_s": {"rev-vdW-DF2": [3.1, 4.7, 5.9], "r²SCAN+rVV10": [1.8, 3.6, 4.9], "optB88-vdW": [2.4, 4.2, 5.4], "RPBE": [1.9, 3.7, 5.0], "range": [1.3, 1.1, 1.0], "range_without_RPBE": [1.3, 1.1, 1.0]}}, "backward": {"rev-vdW-DF2_zero_point_change_to_the_top_eV": -0.05, "rev-vdW-DF2_prefactor_over_the_top_at_300_°C_per_s": "1.7e+13", "log10_rate_constant_per_s": {"rev-vdW-DF2": [8.3, 9.2, 9.9], "r²SCAN+rVV10": [7.7, 8.8, 9.5], "optB88-vdW": [8.4, 9.3, 10.0], "RPBE": [9.7, 10.3, 10.8], "range": [2.0, 1.5, 1.3], "range_without_RPBE": [0.7, 0.5, 0.5]}}}, "in_rev-vdW-DF2": {"apart": {"Ti(CH3)*": "Ti to 3 Si and 2 Ti; C to 1 Ti", "Ti(CH2)*": "Ti to 3 Si and 2 Ti; C to 1 Si and 1 Ti", "H*": "H to 2 Ti"}, "along_the_path": {"before": {"eV_against_the_top_on_the_structures_mesh": -0.98, "parting_C2–H5_Å": 1.1, "bonded": "Ti to 4 Si and 2 Ti; C to 1 Ti"}, "top": {"eV_against_the_top_on_the_structures_mesh": 0.0, "parting_C2–H5_Å": 1.79, "bonded": "Ti to 4 Si and 2 Ti; C to 1 Ti; H to 1 Si and 1 Ti"}, "after": {"eV_against_the_top_on_the_structures_mesh": -0.01, "parting_C2–H5_Å": 2.05, "bonded": "Ti to 4 Si and 2 Ti; C to 1 Ti; H to 1 Si and 1 Ti"}}, "at_the_top": {"bonds_to_the_slab_Å": {"Ti1–Si(s)": [2.35, 2.52, 3.0, 3.1], "Ti1–Ti(s)": [2.95, 2.99], "C2–Ti(s)": [2.12], "H5–Si(s)": [1.68], "H5–Ti(s)": [1.82]}, "own_bonds_Å": {"Ti1–C2": 2.07, "C2–H3": 1.1, "C2–H4": 1.12}, "bader_charge_e": -0.02, "bader_charges_e": {"Ti1": 1.19, "C2": -0.79, "H3": 0.02, "H4": -0.01, "H5": -0.44}, "work_function_eV": {"clean": 4.38, "with_it": 4.03}, "d_band_centre_of_the_bonded_atoms_when_clean_eV": 1.09, "largest_move_of_a_slab_atom_Å": 0.37, "wavenumbers_cm-1": "225i 128 139 259 289 390 453 501 544 699 960 1272 1329 2781 2951", "structure_Å": "Ti1 0.00 0.00 1.38; C2 1.19 -1.56 2.03; H3 1.95 -1.19 2.75; H4 0.93 -2.62 2.31; H5 2.44 -1.38 0.77; Ti(s) -1.94 0.99 -0.66; Si(s) 0.54 -0.16 -0.90; Si(s) 2.08 1.73 0.09; Si(s) -1.56 -1.46 0.05; Ti(s) 1.11 -2.41 0.10; Si(s) -0.33 2.78 0.05; Si(s) 3.32 -1.30 -0.65"}}, "run_times": ["a search for a fragment's poses with the learned potential PET-MAD (77 atoms): 251 s on 16 vCPUs (Intel Xeon).", "a search for a step's saddles with the learned potential PET-MAD (77 atoms): 706 s on 16 vCPUs (Intel Xeon).", "rev-vdW-DF2 search for a saddle and its ends in our DFT code, with the learned potential PET-MAD choosing the steps (77 atoms): 951 s on 16 vCPUs (AMD EPYC).", "rev-vdW-DF2 relaxation of a slab in our DFT code (72 atoms): 31 s on 16 vCPUs (AMD EPYC).", "rev-vdW-DF2 single point on a slab in our DFT code, with a search for lower electronic states, 3 runs (72 to 77 atoms): 17 to 364 s each on 16 vCPUs (AMD EPYC, Intel Xeon).", "r²SCAN+rVV10 single point on a slab in our DFT code, with a search for lower electronic states, 2 runs (72 to 77 atoms): 97 to 204 s each on 16 vCPUs (AMD EPYC, Intel Xeon).", "optB88-vdW single point on a slab in our DFT code, with a search for lower electronic states, 2 runs (72 to 77 atoms): 37 to 41 s each on 16 vCPUs (AMD EPYC).", "RPBE single point on a slab in our DFT code, with a search for lower electronic states, 2 runs (72 to 77 atoms): 23 to 38 s each on 16 vCPUs (AMD EPYC, Intel Xeon).", "searches for saddles and their ends with a learned potential, and not DFT (77 atoms): 21 s on one shared H100.", "rev-vdW-DF2 force constants of an adsorbate by finite differences in our DFT code (77 atoms): 979 s on 16 vCPUs (Intel Xeon)."]}